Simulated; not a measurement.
{"formula": "Ca4Zn3F14", "space_group": "P-62m", "property": "band gap", "method": {"name": "HSE06, without phonons or spin–orbit coupling, but for the values that name the coupling", "program": "dft"}, "structure": {"cell": {"a": 6.436, "c": 6.964}, "sites": [["Ca", "2c", "1/3", "2/3", 0], ["Ca", "2e", 0, 0, 0.2288], ["Zn", "3g", 0.4128, 0, 0.5], ["F", "2d", "1/3", "2/3", 0.5], ["F", "3f", 0.7365, 0, 0], ["F", "3g", 0.7671, 0, 0.5], ["F", "6i", 0.3862, 0, 0.2192]], "relaxed_in": "r²SCAN", "starting_structure": "a guess, made by putting other elements into another crystal's structure, and relaxing or resizing it with learned potentials"}, "values": {"band_gap_eV": 7.51, "gap_type": "indirect", "valence_top_at": "L", "conduction_bottom_at": "Γ", "least_direct_gap_eV": 7.6, "least_direct_gap_at": "Γ", "band_gap_with_spin_orbit_eV": 7.51}, "ground_state": {"method": "r²SCAN", "program": "dft", "energy_above_hull_meV_per_atom": 46, "band_gap_eV": 5.77, "magnetic_order": "none"}, "notes_on_the_results": {"notes": ["Spin–orbit coupling doesn't change the gap in r²SCAN on this structure, and so is taken not to change HSE06's."], "on_the_method": {"known_error": "In our tests on 19 halides to which it gave over 6 eV, HSE06 was 2 eV narrower than the measured gap on average."}}, "run_times": {"this_property": ["HSE06 single point with band energies (21 atoms, 3×3×3 k-mesh, bands at 4 k-points): 30 s on 16 vCPUs (AMD EPYC).", "r²SCAN+SOC single point with band energies (21 atoms, 4×4×4 k-mesh, with a search for the band edges over many further k-points): 56 s on 16 vCPUs (AMD EPYC).", "Together these used 23 vCPU-minutes.", "Of these, the runs added for a study of the band edges with spin–orbit coupling (methods run: r²SCAN+SOC) used 15 vCPU-minutes.", "A calculation may also rest on runs that weren't added for it."]}}